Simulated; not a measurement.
{"formula": "La8NiAl2", "space_group": "C2/m", "property": "Bader charges", "method": {"name": "r²SCAN, with Bader's analysis of the density", "program": "our DFT code", "known_error": "In our tests on over 100 crystals, our DFT code's and VASP's mean charges of an element differed by 0.01 e in the median, and by about 0.3 e at most, in perchlorates, where our DFT code's match a calculation with all the electrons."}, "notes": ["Sites are numbered by element in the order of the structure's list, and are given only where an element's atoms differ by 0.05 e or more.", "A Bader charge is not an oxidation state: in a salt it's usually smaller, and in an alloy it also counts how the atoms share the space.", "Our own script averages the atoms' charges, and gives any maximum of the density on a bond between two like atoms of a non-metal or metalloid to those atoms.", "Electrons between the atoms, as in an electride, count as an atom's unless the density has a maximum there."], "structure": {"cell": {"a": 18.906, "b": 5.447, "c": 6.852, "beta": 110.64}, "sites": [["La", "4i", 0.0903, 0, 0.4023], ["La", "4i", 0.1514, 0, 0.9307], ["La", "4i", 0.2855, 0, 0.7476], ["La", "4i", 0.4937, 0, 0.2141], ["Ni", "2a", 0, 0, 0], ["Al", "4i", 0.3268, 0, 0.3109]], "relaxed_in": "r²SCAN", "starting_structure": "a calculated one from the Alexandria database"}, "values": {"mean_charges_e": {"La": 0.62, "Ni": -1.73, "Al": -1.63}, "charges_of_unlike_sites_e": {"La1": 0.57, "La2": 0.65, "La3": 0.7, "La4": 0.57}, "mean_basin_volumes_Å3": {"La": 29.3, "Ni": 26.1, "Al": 35.0}}, "ground_state": {"method": "r²SCAN", "program": "our DFT code", "energy_above_hull_meV_per_atom": 20, "magnetic_order": "none"}, "run_times": {"this_property": ["Our DFT code, r²SCAN single point with Bader charges (11 atoms, 288 k-points): 26 s on 16 vCPUs (AMD EPYC)."]}}